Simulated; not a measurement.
{"formula": "Al2SbAs", "space_group": "P-4m2", "property": "a dopant's or impurity's charge states, levels and formation energy", "of": {"defect": "O on As's site"}, "series": ["Guests on As's site in Al2SbAs (P-4m2)", "O on As's site in different crystals"], "results": {"r²SCAN+rVV10": {"method": {"name": "r²SCAN+rVV10 supercell at one k-point, searched from several starting structures in PBEsol, corrected for its size, and set against HSE06's band edges, with the energies of the states that are stable or nearly so from a larger supercell of 96 atoms at four k-points", "program": "VASP 6.6.1 for the supercells and the alignment of the band edges, and our DFT code for the host's permittivities, gap in HSE06 and competing phases, with our own scripts for the search, the relaxations and the size correction", "known_error": "As it's run here, 16 levels of single donors were 0.12 eV from measured ones on average, or 39% of their mean depth. It gave no value for 4 more, which may be the harder ones. The tests of the method as it's run here weren't blind: the calculation, and our rules for which values count, were refined after results on those cases had been seen, though nothing was fitted to them. With earlier builds and no larger supercell, a blind test missed our pass mark on 20 donors, whose depths were 0.15 eV from measured ones on average (75% of the mean depth). Formation energies were checked only for 8 interstitial 3d metals in Si, and were 0.43 eV (16%) from measured ones on average, and mostly too low.", "formation_energies": "They are VASP's, all raised by 0.11 eV, which is our DFT code's difference from it on single points at a charge of +1, each with its own elements. That is because VASP's PAW files here are lighter."}, "values": {"host_band_gap_in_HSE06_eV": 1.33, "stable_charges": [1, -1], "further_charges_may_be_stable": true, "transition_levels": [{"charges": "+1/-1", "above_valence_band_eV": 0.74, "below_conduction_band_eV": 0.59}], "formation_energy_with_fermi_level_at_valence_band_top_eV": {"+1": 2.48, "0": 3.29, "-1": 3.96}, "formation_energy_with_fermi_level_in_mid_gap_eV": 3.15, "growth_for_these_energies": {"favours_the_defect": "most", "chemical_potentials_from_elements_at_0_K_eV": {"O": -5.61, "As": -1.22}, "in_equilibrium_with": ["the phases into which the crystal would decompose, in its place", "elemental Al", "solid AlAs from the Materials Project", "solid Al₂O₃ from the Materials Project"]}, "capture_of_a_carrier": {"check_of_the_relaxation_energy": {"method": "r²SCAN+rVV10 in VASP, on its own structures, corrected for each cell's size", "in_the_first_supercell_at_one_k_point_eV": 0.37, "in_96_atoms_with_four_k_points_eV": 0.33}, "charge_before": -1, "captures": "hole", "zero_phonon_line_eV": 0.67, "relaxation_energy_eV": 0.37, "mean_phonon_energy_meV": null, "huang_rhys_factor": null, "classical_barrier_to_nonradiative_capture_eV": null, "emission_peak_if_radiative_eV": null, "emission_width_at_300_K_eV": null}}, "bader_charges": {"method": "Bader's partition of r²SCAN+rVV10's density in our DFT code, on VASP's structures and spins, in units of e. They are usually much smaller than formal charges.", "by_the_cell's_charge": {"+1": {"guest": -1.79, "atom_that_it_replaces": -2.06, "nearest_neighbours": [{"element": "Al", "count": 3, "mean_charge": 2.07, "in_the_perfect_crystal": 1.99}]}, "−1": {"guest": -1.82, "atom_that_it_replaces": -2.06, "nearest_neighbours": [{"element": "Al", "count": 3, "mean_charge": 1.89, "in_the_perfect_crystal": 1.99}]}}}, "second_code": {"method": "Our DFT code repeated the stable states in r²SCAN+rVV10 as single points on VASP's structures and spins, with its own PAW files and its own energies of the elements. It then searched each for a lower electronic state, with the spin free and the atoms held. The structures, the band edges, any change in a larger supercell and any hydrogen-like estimate are taken from the first calculation, so those aren't checked.", "levels_above_valence_band": {"(+1/−1)": {"VASP_eV": 0.74, "dft_eV": 0.76, "difference_as_percent_of_the_gap": 1.4}}, "formation_energy_from_the_elements_in_mid_gap": {"VASP_eV": -1.36, "dft_eV": -1.25, "difference_as_percent": 8.1}, "search_by_charge": {"+1": "It found no state more than 0.05 eV lower.", "−1": "It found no state more than 0.05 eV lower."}}, "g0w0": {"method": "Our DFT code ran G₀W₀ from r²SCAN, without spin–orbit coupling, on the host's own cell, with a k-mesh of 4×4×3, and on the defect's closed shells, with the supercell's 48 sites and one k-point. A closed shell's quasiparticle gives the level with the atoms held, and our own code corrects that for the cell's size, taking its charge as a point. VASP's energy of the relaxation that follows is added where an electron leaves, and subtracted where one arrives. A level that takes several electrons at once is the mean of its steps. These levels weren't converged in the cell's size or checked against measurements, and a d or f level can depend strongly on the functional from which G₀W₀ starts.", "host's_gap_eV": 1.6, "levels": {"(+1/−1)": {"r²SCAN+rVV10's_level_as_percent_of_HSE06's_gap": 55, "G₀W₀'s_level_above_its_valence_band_eV": 0.84, "as_percent_of_its_gap": 53, "steps": [{"from_charge": 1, "to_charge": 0, "G₀W₀'s_level_with_the_atoms_held_eV": 1.39, "r²SCAN+rVV10's_relaxation_energy_eV": 0.36, "change_in_a_larger_supercell_eV": -0.04}, {"from_charge": -1, "to_charge": 0, "G₀W₀'s_level_with_the_atoms_held_eV": 0.42, "r²SCAN+rVV10's_relaxation_energy_eV": 0.37, "change_in_a_larger_supercell_eV": -0.08}]}}}}, "HSE06": {"method": {"name": "HSE06 supercell at one k-point, with the atoms relaxed from where r²SCAN+rVV10 left them after a search in PBEsol, and corrected for its size, with r²SCAN+rVV10's changes of energy in a larger supercell of 96 atoms at four k-points", "program": "Our DFT code, after the semilocal runs in VASP 6.6.1, with our own scripts for the search, the relaxations and the size correction", "known_error": "As it's run here, 19 levels of single donors were 0.10 eV from measured ones on average, or 32% of their mean depth. It gave no value for 1 more, which may be the harder ones. The tests of the method as it's run here weren't blind: the calculation, and our rules for which values count, were refined after results on those cases had been seen, though nothing was fitted to them. With an earlier build of VASP, no larger supercell and the atoms held, a blind test missed our pass mark on 20 donors, whose depths were 0.13 eV from measured ones on average (59% of the mean depth)."}, "values": {"host_band_gap_eV": 1.34, "stable_charges": [1, -1], "transition_levels": [{"charges": "+1/-1", "above_valence_band_eV": 0.75, "below_conduction_band_eV": 0.59}]}}, "DD-RSH-CAM": {"method": {"name": "DD-RSH-CAM supercell at one k-point, with the atoms relaxed from where r²SCAN+rVV10 left them after a search in PBEsol, and corrected for its size, with r²SCAN+rVV10's changes of energy in a larger supercell of 96 atoms at four k-points", "program": "Our DFT code, after the semilocal runs in VASP 6.6.1, with our own scripts for the search, the relaxations and the size correction", "known_error": "As it's run here, 20 levels of single donors were 0.15 eV from measured ones on average, or 50% of their mean depth, and mostly too deep. The tests of the method as it's run here weren't blind: the calculation, and our rules for which values count, were refined after results on those cases had been seen, though nothing was fitted to them. With an earlier build of VASP, no larger supercell and the atoms held, a blind test missed our pass mark on 17 donors, whose depths were 0.19 eV from measured ones on average (79% of the mean depth)."}, "values": {"host_band_gap_eV": 1.42, "stable_charges": [1, -1], "transition_levels": [{"charges": "+1/-1", "above_valence_band_eV": 0.75, "below_conduction_band_eV": 0.67}]}}}, "agreement": "The functionals r²SCAN+rVV10, HSE06 and DD-RSH-CAM agree that this defect can turn positive (a donor level) or negative (an acceptor level), and that it is stable at a charge of +1 and −1. A level counts here however deep it is, and needn't dope the crystal. Further charges may be stable in r²SCAN+rVV10. The one level that can be compared is (+1/−1): r²SCAN+rVV10, HSE06 and DD-RSH-CAM put it 56%, 56% and 53% of the way up their gaps, and differ by 3% of the gap. These results aren't independent: the hybrids start from r²SCAN+rVV10's structures and spins, or from each other's, and try no other charge, and r²SCAN+rVV10 takes HSE06's band edges.", "formation_energy_from_the_elements_in_mid_gap": {"about": "The guest comes from its element at 0 K, and any atom that it replaces returns to its own, so no compound limits their chemical potentials. The Fermi level is in the middle of HSE06's gap, and each method has its own lowest charge there. The elements have r²SCAN's structures and magnetic orders in each method, but for weak moments and moves worth under 0.05 eV, and any change that r²SCAN found in a larger supercell is added in each. Unless it's noted otherwise, the r²SCAN and rev-vdW-DF2 values are VASP's, shifted by our DFT code's difference from it on single points in r²SCAN. The HSE06 value comes from the same code and supercells as its levels, with no dispersion forces. The rev-vdW-DF2 value comes from single points in VASP on r²SCAN's structures and spins, at each charge within 0.5 eV of the lowest in r²SCAN. HSE06's and rev-vdW-DF2's formation energies haven't been checked against measurements. The charge in mid-gap is +1 in r²SCAN+rVV10, +1 in HSE06, −1 in rev-vdW-DF2.", "r²SCAN+rVV10": {"program": "VASP, shifted towards our DFT code", "charge": 1, "energy_eV": -1.25}, "HSE06": {"program": "our DFT code", "charge": 1, "energy_eV": -0.97, "by_charge_with_fermi_level_at_valence_band_top_eV": {"+1": -1.64, "−1": -0.14}}, "rev-vdW-DF2": {"program": "VASP, shifted towards our DFT code", "charge": -1, "energy_eV": -1.65}, "agreement": {"on_the_sign": "they agree", "spread_eV": 0.68, "spread_as_percent_of_the_mean_size": 53}}, "explaining_quantities": {"about": "These are for the first supercell, and the charges that came out stable, except those whose energy is only an estimate. Each functional relaxes from the last one's structure, and stops once it's predicted to gain under 8 meV more (16 in r²SCAN, after its first step), so distances may be a few hundredths of an Å off its own minimum, or still the last one's. One k-point can split bonds that should be equal, by as much as 6% for a soft centre in a narrow gap, and so a splitting of that size doesn't show a real distortion. A guest's move off its site may be false too. Orbitals are Kohn–Sham ones at the supercell's one k-point, which misses the band edges, and count from that functional's own valence-band top with no correction for the cell's charge, so they aren't transition levels. The nearest atoms needn't all be bonded.", "host_band_edges_on_r²SCAN+rVV10's_structure_with_the_mean_potentials_aligned": {"r²SCAN+rVV10": {"valence_band_top_eV": 0.0, "conduction_band_bottom_eV": 1.02}, "HSE06": {"valence_band_top_eV": -0.25, "conduction_band_bottom_eV": 1.08}}, "host_static_permittivity_in_r²SCAN_principal_values": [11.1, 11.1, 11.2], "r²SCAN+rVV10": {"moments_and_shares": "within VASP's atomic spheres", "nearest_atoms_of_the_replaced_atom_Å": {"Al": [2.49, 2.49, 2.49, 2.5]}, "by_charge": {"+1": {"no_atom_moved_in_this_functional": true, "nearest_atoms_Å": {"Al": [1.9, 1.93, 1.93], "As": [3.64]}, "guest_off_its_site_Å": 0.65, "largest_move_of_a_host_atom_Å": 0.8, "the_cell's_moment_μB": 0, "highest_filled_orbital": {"eV": -0.26, "percent_on_the_guest": 0}, "lowest_empty_orbital": {"eV": 1.09, "percent_on_the_guest": 7}}, "-1": {"nearest_atoms_Å": {"Al": [1.84, 1.86, 1.98, 3.25]}, "guest_off_its_site_Å": 0.91, "largest_move_of_a_host_atom_Å": 1.01, "the_cell's_moment_μB": 0, "highest_filled_orbital": {"eV": 0.07, "percent_on_the_guest": 4}, "lowest_empty_orbital": {"eV": 1.55, "percent_on_the_guest": 2}}}}, "HSE06": {"moments_and_shares": "Hirshfeld's and Voronoi's, in our DFT code", "nearest_atoms_of_the_replaced_atom_Å": {"Al": [2.5, 2.5, 2.5, 2.5]}, "by_charge": {"+1": {"nearest_atoms_Å": {"Al": [1.9, 1.94, 1.94], "As": [3.63]}, "guest_off_its_site_Å": 0.65, "largest_move_of_a_host_atom_Å": 0.8, "the_cell's_moment_μB": 0, "highest_filled_orbital": {"eV": -0.29, "percent_on_the_guest": 0}, "lowest_empty_orbital": {"eV": 1.48, "percent_on_the_guest": 7}}, "-1": {"nearest_atoms_Å": {"Al": [1.85, 1.87, 1.98, 3.26]}, "guest_off_its_site_Å": 0.91, "largest_move_of_a_host_atom_Å": 1.02, "the_cell's_moment_μB": 0, "highest_filled_orbital": {"eV": 0.05, "percent_on_the_guest": 3}, "lowest_empty_orbital": {"eV": 1.88, "percent_on_the_guest": 1}}}}, "DD-RSH-CAM": {"moments_and_shares": "Hirshfeld's and Voronoi's, in our DFT code", "nearest_atoms_of_the_replaced_atom_Å": {"Al": [2.5, 2.5, 2.5, 2.5]}, "by_charge": {"+1": {"nearest_atoms_Å": {"Al": [1.9, 1.93, 1.93], "As": [3.63]}, "guest_off_its_site_Å": 0.65, "largest_move_of_a_host_atom_Å": 0.79, "the_cell's_moment_μB": 0, "highest_filled_orbital": {"eV": -0.29, "percent_on_the_guest": 0}, "lowest_empty_orbital": {"eV": 1.53, "percent_on_the_guest": 7}}, "-1": {"nearest_atoms_Å": {"Al": [1.84, 1.86, 1.97, 3.25]}, "guest_off_its_site_Å": 0.91, "largest_move_of_a_host_atom_Å": 1.03, "the_cell's_moment_μB": 0, "highest_filled_orbital": {"eV": 0.04, "percent_on_the_guest": 3}, "lowest_empty_orbital": {"eV": 1.95, "percent_on_the_guest": 1}}}}}, "structure": {"host": {"relaxed_in": "r²SCAN+rVV10", "relaxed_by": "our DFT code", "cell": {"a": 4.179, "c": 5.918}, "sites": [["Al", "2g", 0, 0.5, 0.2691], ["Sb", "1a", 0, 0, 0], ["As", "1c", 0.5, 0.5, 0.5]], "starting_structure": "an ordered model of a disordered alloy, made by putting other elements into a structure from the Materials Project or the Crystallography Open Database and relaxing it with the learned potential PET-OMat"}, "defect_in_r²SCAN+rVV10": {"supercell_vectors_Å": [[-4.179, -8.358, -5.918], [4.179, -8.358, 5.918], [-8.358, 4.179, 5.918]], "the_16_nearest_atoms_from_the_guest_by_charge_Å": {"+1": [["Al", 0.01, 1.34, 1.34], ["Al", -1.69, -0.39, -0.85], ["Al", 1.68, -0.37, -0.89], ["As", 0.07, 3.62, 0.34], ["Sb", -2.04, 1.55, -2.61], ["Sb", 2.08, 1.57, -2.62], ["Al", -0.03, -3.38, 2.01], ["Sb", 2.01, 1.45, 3.13], ["Sb", -1.99, 1.47, 3.15], ["Sb", 1.99, -2.51, -2.48], ["As", -4.01, -0.5, 0.35], ["As", 4.01, -0.56, 0.25], ["Sb", -1.99, -2.55, -2.46], ["Al", -2.06, 3.63, -0.99], ["Al", 2.14, 3.69, -1.06], ["Al", 0.02, 1.56, -4.26]], "-1": [["Al", -0.21, 1.27, 1.32], ["Al", 1.55, -0.5, -0.9], ["Al", -1.65, -1.01, -0.42], ["Al", -0.65, -2.86, 1.4], ["As", -0.3, 3.48, 0.23], ["Sb", -2.31, 1.09, -2.43], ["Sb", 1.82, 1.4, -2.68], ["Sb", 1.72, 1.25, 3.15], ["As", 3.8, -0.76, 0.27], ["Sb", 1.71, -2.71, -2.47], ["Sb", -2.28, 1.23, 3.13], ["Al", 1.83, 3.49, -1.08], ["Al", -2.44, 3.39, -1.14], ["Al", -0.35, 1.34, -4.19], ["Al", 3.88, 1.31, 1.66], ["As", -4.34, -0.78, 0.38]]}}}, "notes": {"on all the methods": ["Charges from +1 to −1 were calculated, in a supercell of 48 atoms whose images lie 11.1 Å apart. There, at one mean-value k-point, away from Γ, VASP relaxed 52 defect structures with PBEsol, and then, with r²SCAN+rVV10, the best at each charge that the defect held. A relaxation stops, often at its first step in the second functional, once it is predicted to gain under 4 meV more in the first or 8 meV in the second (16 after its first step), and that gain is counted. One that runs out of steps may have up to 50 meV left. The size correction (after Kumagai and Oba) uses a static permittivity of 11.1 to 11.2 by axis. Of the structures in PBEsol, 36 began from random distortions, at charges of +1, 0 and −1. Where PBEsol left other forms near the best there, the lowest few were relaxed in r²SCAN+rVV10 too. Last, four in PBEsol began from the best structure of a nearby charge. That stage found no clearly lower state that is counted. Since the first supercell's size can decide between close structures, one more of them, at a charge of +1, was relaxed in r²SCAN+rVV10 in a larger one too. No clearly lower state came of that.", "Only the nearest neighbours are listed, so longer bonds may be left out.", "Every value leaves out spin–orbit coupling, which in r²SCAN+rVV10 narrows the host's gap by 0.17 eV (17%).", "The host was relaxed with its symmetry kept. On a coarser k-mesh that both codes took, VASP's gap with the supercell's PAW files differs from our DFT code's in HSE06 by +0.025 eV (+1.9%), and in DD-RSH-CAM by +0.101 eV (+7.2%). The conduction-band bottom is set by our DFT code's gap, so depths below it from VASP's cells would change by as much against VASP's own.", "DD-RSH-CAM's share of exact exchange comes from the electronic permittivity in r²SCAN, and wasn't made self-consistent. Fitted to the screening in the random-phase approximation on r²SCAN's bands, its inverse range is 1.17 Å⁻¹.", "The search can still miss a lower structure. In 91 settled defects of a random sample, twelve further random starting structures at each charge that they held lowered the least energy at some Fermi level by over 0.1 eV in 11, in r²SCAN's first supercell. The median of those falls was 0.4 eV (17% of the gap), and the largest 1.9 eV. Counting unstable charges too, 27 of 424 states fell by over 0.1 eV. This record's values include no such further random structures.", "To scale any error here, 0.1 eV is 7.5% of this crystal's gap in HSE06. The tests and other runs of ours that the methods' notes cite mostly used earlier builds of the programs."], "on r²SCAN+rVV10": ["Aligned by the mean electrostatic potential, HSE06's valence-band top lies 0.25 eV below r²SCAN+rVV10's, and its conduction-band bottom 0.06 eV above r²SCAN+rVV10's, whose gap is 1.02 eV with the supercell's settings. Unless it is said below, a deep level stays put while those edges move, so its depth changes by that edge's shift.", "With r²SCAN+rVV10, VASP also relaxed the states that are stable or nearly so in a larger supercell, of 96 atoms whose images lie 14.5 Å apart, and corrected them likewise. That changed their energies by +0.09 eV at +1, +0.05 eV at 0 and −0.03 eV at −1. In that cell they and the perfect crystal were last relaxed with four k-points in place of one, which by itself changed their energies by up to 0.02 eV. The results include those changes, while the structures and the relaxation that follows a capture are the first cell's. Any other charge takes the change of the nearest one that was repeated. Counting from the valence-band top, the first cell alone gave (+1/−1) at 0.80 eV.", "The level (+1/−1) takes more than one electron at once, but there the charge 0 lies 0.07 eV higher, so near that a negative U isn't shown.", "At a charge of +1, it has 3 Al at 1.90 to 1.93 Å, where As had 4 Al at 2.50 Å (of which 1 Al is now 3.93 Å away), and lies 0.6 Å off the site, and one Al atom has moved 0.8 Å away from the defect's site. At a charge of −1, it has 3 Al at 1.84 to 1.98 Å, where As had 4 Al at 2.50 Å (of which 1 Al is now 3.25 Å away), and lies 0.9 Å off the site, and one Al atom has moved 1.0 Å towards the defect's site.", "These energies put the crystal 37 meV per atom above its competing phases of other formulas, so it is taken as level with them, which narrows the chemical potentials' range or fixes them.", "At a charge of −1 the defect can capture a hole from the valence-band top, which frees 0.67 eV. The atoms then move, by 6.2 amu^½ Å in mass-weighted distance, and give 0.37 eV to phonons, so the emission peaks at 0.30 eV. Of that relaxation, 0.03 eV is the correction for the cell's size, mostly for the ions' polarisation beyond it. The motion and its forces are only those within the cell. Any error in HSE06's gap passes into these energies. So this capture's relaxation probably includes a step from one well to another, which one pair of parabolas doesn't describe, and no phonon energy, Huang–Rhys factor, barrier or width is given. This capture is at the level (0/−1), 0.67 eV above the valence-band top and 0.66 eV below the conduction-band bottom. That isn't among the levels above, since the state at a charge of 0 misses being stable by 0.07 eV where it comes nearest. In that state, with one unpaired electron and 35% of the atoms' spin on one Al, it has 3 Al at 1.88 to 1.93 Å, where As had 4 Al at 2.50 Å (of which 1 Al is now 3.33 Å away), and lies 0.7 Å off the site. By these energies so much of what the capture frees goes to phonons that it would hardly give light, so its peak is only for information. In our tests of an earlier version of this method in GaN, emission peaks were 0.15 to 0.9 eV too low, or 4 to 26% of its gap.", "O₂ is taken as no richer than at 1000 K and 1 bar, and all else is at 0 K.", "The chemical potentials rest on energies at 0 K in r²SCAN+rVV10, by our DFT code, of the elements, the host and any competing phases, each relaxed within its symmetry and searched for lower magnetic states in small cells. Those phases were picked from lists of known and predicted crystals by earlier calculations and learned potentials' estimates, so one may have been missed. Unmeasured cells that seem to be only the host with a little of the guest weren't counted."], "on HSE06": ["Our DFT code then relaxed the perfect cell and three of the defect's structures in HSE06, on the same lattice but without dispersion forces. The perfect cell's atoms moved by up to 0.01 Å, which gained 0.01 eV, and the defect's structures were given the same moves beforehand. The valence-band top and the gap of 1.34 eV are HSE06's by our DFT code for the crystal's own cell, whose atoms were relaxed likewise, but on a k-mesh and with its symmetry kept. That widened the gap by 0.01 eV.", "At each structure's end our DFT code searched for a lower electronic state, with the net spin free. The atoms were held in that search, so it can miss a state that is lower only once they have moved. For the states that count it found none more than 0.03 eV lower.", "With r²SCAN+rVV10, VASP also relaxed the states that are stable or nearly so in a larger supercell, of 96 atoms whose images lie 14.5 Å apart, and corrected them likewise. That changed their energies by +0.09 eV at +1, +0.05 eV at 0 and −0.03 eV at −1. In that cell they and the perfect crystal were last relaxed with four k-points in place of one, which by itself changed their energies by up to 0.02 eV. HSE06 wasn't run in that cell, and its energies at those charges are given the same changes. Any other charge takes the change of the nearest one that was repeated.", "As the Fermi level rises through the gap, the defect's charge goes from +1 to −1. (+1/−1) lies 0.75 eV above the valence-band top and 0.59 eV below the conduction-band bottom. It takes more than one electron at once (negative U), and there the charge 0 lies 0.13 eV higher.", "Counting from the valence-band top, the study from r²SCAN+rVV10's energies, in HSE06's gap of 1.33 eV on r²SCAN's structure, has (+1/−1) at 0.74 eV.", "At a charge of +1, it has 3 Al at 1.90 to 1.94 Å, where As had 4 Al at 2.50 Å (of which 1 Al is now 3.94 Å away), and lies 0.7 Å off the site, and one Al atom has moved 0.8 Å away from the defect's site. At a charge of −1, it has 3 Al at 1.85 to 1.98 Å, where As had 4 Al at 2.50 Å (of which 1 Al is now 3.26 Å away), and lies 0.9 Å off the site, and one Al atom has moved 1.0 Å towards the defect's site.", "The defect's own relaxation in HSE06 gained 0.01 eV at +1, 0.01 eV at 0 and 0.01 eV at −1.", "The following capture's numbers are only for information, and aren't settled, since one of its two states isn't counted as stable. At a charge of 0 the defect can capture an electron from the conduction-band bottom, which frees 0.72 eV. The atoms then move, by 6.5 amu^½ Å in mass-weighted distance, and give 0.71 eV to phonons, so the emission peaks at 0.01 eV. Of that relaxation, 0.04 eV is the correction for the cell's size, mostly for the ions' polarisation beyond it. The motion and its forces are only those within the cell. By the forces that set off that motion, the phonons' mean energy is 17 meV, and so the Huang–Rhys factor is 42. That makes the band 0.26 eV wide at half its height in the cold, and 0.46 eV at 300 K. The two states' parabolas cross 0.00 eV up, which is the classical barrier to capture without light. Any error in HSE06's gap passes into these energies. This capture is at the level (0/−1), 0.62 eV above the valence-band top and 0.72 eV below the conduction-band bottom. That isn't among the levels above, since the state at a charge of 0 misses being stable by 0.13 eV where it comes nearest. In that state, with one unpaired electron and 36% of the atoms' spin on one Al, it has 3 Al at 1.89 to 1.93 Å, where As had 4 Al at 2.50 Å (of which 1 Al is now 3.37 Å away), and lies 0.7 Å off the site."], "on DD-RSH-CAM": ["Our DFT code then relaxed the perfect cell and three of the defect's structures in DD-RSH-CAM, on the same lattice but without dispersion forces. The perfect cell's atoms moved by up to 0.01 Å, which gained 0.01 eV, and the defect's structures were given the same moves beforehand. The valence-band top and the gap of 1.42 eV are DD-RSH-CAM's by our DFT code for the crystal's own cell, whose atoms were relaxed likewise, but on a k-mesh and with its symmetry kept. That widened the gap by 0.01 eV. DD-RSH-CAM's share of exact exchange falls from 100% at short range to 11% at long range, which is the inverse of the crystal's electronic permittivity, and is half way between at 0.4 Å.", "At each structure's end our DFT code searched for a lower electronic state, with the net spin free. The atoms were held in that search, so it can miss a state that is lower only once they have moved. For the states that count it found none more than 0.03 eV lower.", "With r²SCAN+rVV10, VASP also relaxed the states that are stable or nearly so in a larger supercell, of 96 atoms whose images lie 14.5 Å apart, and corrected them likewise. That changed their energies by +0.09 eV at +1, +0.05 eV at 0 and −0.03 eV at −1. In that cell they and the perfect crystal were last relaxed with four k-points in place of one, which by itself changed their energies by up to 0.02 eV. DD-RSH-CAM wasn't run in that cell, and its energies at those charges are given the same changes. Any other charge takes the change of the nearest one that was repeated.", "As the Fermi level rises through the gap, the defect's charge goes from +1 to −1. (+1/−1) lies 0.75 eV above the valence-band top and 0.67 eV below the conduction-band bottom. It takes more than one electron at once (negative U), and there the charge 0 lies 0.12 eV higher.", "Counting from the valence-band top, the study from r²SCAN+rVV10's energies, in HSE06's gap of 1.3 eV, has (+1/−1) at 0.74 eV. That puts (+1/−1) 0.59 eV below HSE06's conduction-band bottom.", "At a charge of +1, it has 3 Al at 1.90 to 1.93 Å, where As had 4 Al at 2.50 Å (of which 1 Al is now 3.93 Å away), and lies 0.7 Å off the site, and one Al atom has moved 0.8 Å away from the defect's site. At a charge of −1, it has 3 Al at 1.84 to 1.97 Å, where As had 4 Al at 2.50 Å (of which 1 Al is now 3.25 Å away), and lies 0.9 Å off the site, and one Al atom has moved 1.0 Å towards the defect's site.", "The defect's own relaxation in DD-RSH-CAM gained 0.02 eV at +1, 0.02 eV at 0 and 0.02 eV at −1.", "The following capture's numbers are only for information, and aren't settled, since one of its two states isn't counted as stable. At a charge of 0 the defect can capture an electron from the conduction-band bottom, which frees 0.80 eV. The atoms then move, by 6.5 amu^½ Å in mass-weighted distance, and give 0.69 eV to phonons, so the emission peaks at 0.11 eV. Of that relaxation, 0.04 eV is the correction for the cell's size, mostly for the ions' polarisation beyond it. The motion and its forces are only those within the cell. By the forces that set off that motion, the phonons' mean energy is 20 meV, and so the Huang–Rhys factor is 35. That makes the band 0.27 eV wide at half its height in the cold, and 0.45 eV at 300 K. The two states' parabolas cross 0.00 eV up, which is the classical barrier to capture without light. Any error in DD-RSH-CAM's gap passes into these energies. This capture is at the level (0/−1), 0.62 eV above the valence-band top and 0.80 eV below the conduction-band bottom. That isn't among the levels above, since the state at a charge of 0 misses being stable by 0.12 eV where it comes nearest. In that state, with one unpaired electron and 35% of the atoms' spin on one Al, it has 3 Al at 1.88 to 1.92 Å, where As had 4 Al at 2.50 Å (of which 1 Al is now 3.37 Å away), and lies 0.7 Å off the site."]}, "run_times": ["HSE06 single point, with a search for lower states, in our DFT code, 2 runs (48 atoms): 163 to 314 s each on 8 vCPUs (AMD EPYC, Intel Xeon).", "HSE06 relaxation, with a search for lower states, in our DFT code, 4 runs (48 atoms): 230 to 1,584 s each on 8 vCPUs (AMD EPYC, Intel Xeon).", "HSE06 band edges of the host in our DFT code, 2 runs (4 atoms): 7 to 11 s each on 16 vCPUs (AMD EPYC).", "HSE06 relaxation of the host's own cell in our DFT code (4 atoms): 9 s on 8 vCPUs (AMD EPYC).", "DD-RSH-CAM single point, with a search for lower states, in our DFT code, 2 runs (48 atoms): 150 to 508 s each on 8 vCPUs (Intel Xeon).", "DD-RSH-CAM relaxation, with a search for lower states, in our DFT code, 4 runs (48 atoms): 232 to 1,224 s each on 8 vCPUs (AMD EPYC, Intel Xeon).", "DD-RSH-CAM band edges of the host in our DFT code, 2 runs (4 atoms): 8 to 12 s each on 16 vCPUs (AMD EPYC).", "DD-RSH-CAM relaxation of the host's own cell in our DFT code (4 atoms): 16 s on 8 vCPUs (Intel Xeon).", "HSE06 single point of a reference in our DFT code, 2 runs (2 atoms): 10 to 57 s each on 8 vCPUs (AMD EPYC).", "r²SCAN+rVV10 single point, with a search for lower states, in our DFT code, 3 runs (48 atoms): 94 to 113 s each on 8 vCPUs (Intel Xeon).", "r²SCAN+rVV10 single point of a reference in our DFT code, 2 runs (2 atoms): 8 to 19 s each on 8 vCPUs (AMD EPYC).", "G₀W₀ of the host in our DFT code (4 atoms): 14 s on 16 vCPUs (Intel Xeon).", "G₀W₀ of a doped supercell in our DFT code, 2 runs (48 atoms): 63 to 64 s each on 16 vCPUs (Intel Xeon)."]}